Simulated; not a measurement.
{"formula": "RbHCl", "space_group": "P2_1/c", "property": "relaxed structure and formation energy", "method": {"name": "r²SCAN+rVV10", "program": "dft"}, "notes": ["The hull is built from a list of measured and predicted phases of these elements, in the same method. Most of those were relaxed by a learned potential and then loosely by DFT, which in a few left the potential's cell as it was.", "The formation energy leaves out zero-point energy, which matters with so much hydrogen.", "The formation energy is relative to bcc Rb, H₂ molecules and Cl₂ molecules.", "Our list of phases has no other structure of this formula, so none was compared.", "The gap in r²SCAN+rVV10 is typically 20 to 30% too narrow, by our tests."], "structure": {"cell": {"a": 8.511, "b": 4.586, "c": 9.183, "beta": 88.58}, "sites": [["Rb", "4e", 0.1924, 0.2471, 0.1214], ["H", "4e", 0.4695, 0.54, 0.979], ["Cl", "4e", 0.1889, 0.7471, 0.3699]], "relaxed_in": "r²SCAN+rVV10", "before_relaxation": {"source": "a calculated one from the Alexandria database", "space_group": "P2_1/c", "cell": {"a": 8.714, "b": 4.655, "c": 9.3, "beta": 91.11}, "sites": [["Rb", "4e", 0.1908, 0.2482, 0.1276], ["H", "4e", 0.4676, 0.5401, 0.9809], ["Cl", "4e", 0.1885, 0.7473, 0.3763]]}}, "values": {"formation_energy_eV_per_atom": -1.468, "energy_above_hull_meV_per_atom": 55, "cohesive_energy_eV_per_atom": 2.96, "band_gap_eV": 5.86, "gap_is_direct": false, "least_direct_gap_eV": 5.88, "density_g_per_cm3": 2.26, "volume_Å3_per_atom": 29.86, "magnetic_order": "none", "dimensions_of_bonding": 3, "is_polar": false, "nearest_neighbours_Å": {"H–H": 0.75, "H–Cl": 2.79, "Rb–H": 2.99}, "neighbours": {"Rb": "2 H at 2.99 and 3.15 Å and 5 Cl (2 at 3.23, 2 at 3.24 and 1 at 3.27 Å)", "H": "1 H at 0.75 Å and 2 Rb at 2.99 and 3.15 Å", "Cl": "1 H at 2.79 Å and 5 Rb (2 at 3.23, 2 at 3.24 and 1 at 3.27 Å)"}, "lowest_mixture_of_other_formulas": [{"formula": "RbCl", "space_group": "Pm-3m", "share_of_atoms": 0.667, "formation_energy_eV_per_atom": -2.282, "structure_is_from": "the Materials Project"}, {"formula": "H2", "space_group": "I4/mmm", "share_of_atoms": 0.333, "formation_energy_eV_per_atom": -0.004, "structure_is_from": "the Materials Project"}], "energy_above_that_mixture_meV_per_atom": 55}, "notes_on_the_results": {"notes": ["DFT reaches this structure both by itself and after a learned potential has taken the relaxation's first steps. No distortion of lower symmetry was looked for, except any that an order of spins or orbitals brings, so the crystal may be unstable against one.", "The RbCl in the mixture lies 5 meV per atom below its usual form, which is in space group Fm-3m (COD 9009736).", "The relaxed crystal is itself among the listed phases, one from Alexandria.", "No moments survive from a start with parallel spins.", "The band gap is indirect, from the zone-boundary point k = (0.5, 0, 0) to Γ. The least direct gap lies at Γ. Here k is in the reciprocal axes of the conventional cell."], "on_the_method": {"known_error": "On compounds with a large volume per atom in our tests, it missed measured formation enthalpies by 0.06 eV per atom and volumes by 1.7% on average. Its competing phases and elements may have used any of our builds. Put on one zero, their energies agreed within 0.13 meV per atom in nine of ten, but about one magnetic run in fifty ended in another state."}}, "run_times": {"relaxation_and_ground_state": ["The learned potential PET-MAD, first guess at the structure, which DFT may not use (12 atoms): 12 s on 4 vCPUs (AMD EPYC).", "r²SCAN+rVV10 single point, 2 runs (12 atoms, 24 k-points, spin-polarised): 13 s each on 4 vCPUs (Intel Xeon).", "r²SCAN+rVV10 relaxation, 5 runs (12 atoms): from 7 s (24 k-points, 4 steps) to 9 s (96 k-points, 2 steps) on 16 vCPUs, summing to 40 s.", "r²SCAN+rVV10 single point with band energies (12 atoms, 32 k-points, bands at 86 k-points): 11 s on 16 vCPUs (Intel Xeon).", "r²SCAN+rVV10 single point with band energies (12 atoms, 32 k-points, bands at 20 k-points): 10 s on 4 vCPUs (Intel Xeon).", "Together these used 17 vCPU-minutes."]}}